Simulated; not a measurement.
{"formula": "C2H7GdO8S", "space_group": "P-1", "property": "band gap", "method": {"name": "HSE06, without phonons or spin–orbit coupling", "program": "dft", "known_error": "In our tests on 19 crystals other than halides to which it gave over 6 eV, HSE06 missed the measured gap, mostly an edge of absorption, by 0.65 eV on average, and was usually too narrow."}, "notes": ["The least direct gap is taken within one spin.", "HSE06's band edges were sought on its k-mesh, at points where the ground state's bands lie at or near their edges, and where its own levels pointed to a narrower gap. So a place that symmetry doesn't fix is usually taken from those bands, and is only rough.", "HSE06 with spin–orbit coupling isn't set up here for magnets.", "Coordinates of k are in the reciprocal axes of the conventional cell.", "The remaining notes are on the crystal's structure and ground state.", "r²SCAN+rVV10 can choose the wrong magnetic order, or give one to a crystal that really has none."], "caution": "The crystal's structure or ground state is in some doubt; see the notes after the results.", "values": {"band_gap_eV": 6.77, "gap_type": "indirect, but nearly direct", "valence_top_at": "near k = (−0.28, 0.21, 0.62)", "conduction_bottom_at": "Γ", "least_direct_gap_eV": 6.8, "least_direct_gap_at": "near k = (0.33, 0, −0.17)", "band_gap_with_spin_orbit_eV": null}, "structure": {"cell": {"a": 6.693, "b": 6.812, "c": 8.557, "alpha": 68.32, "beta": 89.84, "gamma": 72.83}, "sites": [["Gd", "2i", 0.1185, 0.1477, 0.1323], ["H", "2i", 0.0724, 0.5206, 0.7108], ["H", "2i", 0.1155, 0.2962, 0.4268], ["H", "2i", 0.1759, 0.8188, 0.5069], ["H", "2i", 0.4036, 0.8159, 0.4486], ["H", "2i", 0.485, 0.3135, 0.2804], ["H", "2i", 0.4139, 0.4716, 0.8381], ["H", "2i", 0.4531, 0.5514, 0.3354], ["C", "2i", 0.2614, 0.6148, 0.1147], ["C", "2i", 0.4574, 0.4915, 0.2336], ["O", "2i", -0.0032, 0.6811, 0.6589], ["O", "2i", 0.1624, 0.9722, 0.7368], ["O", "2i", 0.1722, 0.8196, 0.0809], ["O", "2i", 0.1811, 0.5199, 0.0401], ["O", "2i", 0.21, 0.2406, 0.8457], ["O", "2i", 0.2524, 0.8747, 0.4119], ["O", "2i", 0.3166, 0.2502, 0.5743], ["O", "2i", 0.4885, 0.0513, 0.1681], ["S", "2i", 0.3005, 0.1014, 0.7473]], "relaxed_in": "r²SCAN+rVV10", "starting_structure": "a calculated one from the Materials Project"}, "ground_state": {"method": "r²SCAN+rVV10", "program": "dft", "energy_above_hull_meV_per_atom": 31, "band_gap_eV": 4.75, "magnetic_order": "ferromagnetic", "kind_of_order_is_decided_in_this_method": false}, "notes_on_the_results": {"notes": ["Both edges belong to the majority spin.", "The remaining notes are on the crystal's structure and ground state.", "The magnetic order is undecided, since the lowest states are too close to rank with confidence."]}, "run_times": {"this_property": ["HSE06 single point with band energies (38 atoms, 18 k-points, bands at 9 k-points, spin-polarised): 48 s on 16 vCPUs (AMD EPYC)."]}}